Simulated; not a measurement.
{"formula": "YPd6Ge4", "space_group": "P-6m2", "property": "electric field gradients and quadrupole couplings", "method": {"name": "r²SCAN", "program": "our DFT code", "known_error": "In our tests on 74 crystals, 83 quadrupole couplings of various elements lay typically 10% from the measured ones, and within 25% four times in five, though small ones can be far off."}, "notes": ["The gradients are for atoms at rest. Vzz is the tensor's principal value of largest size. A coupling is the size of eQVzz/h, for the isotope's tabulated quadrupole moment Q (Stone, IAEA, INDC(NDS)-0833, 2021). A site's number counts its element's sites in the structure's order."], "caution": "Some of these results are doubtful; see the notes after them.", "structure": {"cell": {"a": 7.319, "c": 3.872}, "sites": [["Y", "1a", 0, 0, 0], ["Pd", "3j", 0.5353, 0.4647, 0], ["Pd", "3k", 0.1984, 0.8016, 0.5], ["Ge", "1c", "1/3", "2/3", 0], ["Ge", "3k", 0.8109, 0.1891, 0.5]], "relaxed_in": "r²SCAN", "starting_structure": "a calculated one from the Alexandria database"}, "values": {"sites": {"Y": {"Vzz_1e21_V_per_m2": -4.34, "asymmetry": 0.0}, "Pd1": {"Vzz_1e21_V_per_m2": 2.71, "asymmetry": 0.57, "isotope": "105Pd", "quadrupole_coupling_size_MHz": 43.3, "highest_NQR_line_MHz": 12.3}, "Pd2": {"Vzz_1e21_V_per_m2": -3.54, "asymmetry": 0.16, "isotope": "105Pd", "quadrupole_coupling_size_MHz": 56.4, "highest_NQR_line_MHz": 16.8}, "Ge1": {"Vzz_1e21_V_per_m2": -2.38, "asymmetry": 0.0, "Vzz_axis": "along c", "isotope": "73Ge", "quadrupole_coupling_size_MHz": 11.3, "highest_NQR_line_MHz": 1.88}, "Ge2": {"Vzz_1e21_V_per_m2": 6.61, "asymmetry": 0.72, "Vzz_axis": "at right angles to c", "isotope": "73Ge", "quadrupole_coupling_size_MHz": 31.3, "highest_NQR_line_MHz": 4.99}}}, "ground_state": {"method": "r²SCAN", "program": "our DFT code", "energy_above_hull_meV_per_atom": 0, "magnetic_order": "none"}, "notes_on_the_results": {"notes": ["By Löwdin's projections, Ge1's p orbital along the axis of Vzz holds 1.01 electrons, and the two across it 0.96 each on average; Ge2's p orbital along the axis of Vzz holds 0.88 electrons, and the two across it 1.01 each on average. These counts move charge from anions to cations, so they compare only between sites with like neighbours, and to about 0.03 electron. In our tests an imbalance of under 0.2 electron followed the gradient poorly.", "The gradient at Pd1 and Pd2 is what is left of large parts that cancel. In our repeats of gradients over 0.3 × 10²¹ V/m² that passed our other checks, our DFT code's and VASP's sizes differed by over a quarter at 3 of 36 sites of Pd and 12 of 55 of Pt.", "At Y, Pd1 and Pd2, a coarser mesh of k-points may change the gradient by up to a quarter, or by 0.04 × 10²¹ V/m² where it is small."]}, "run_times": {"this_property": ["Our DFT code, r²SCAN single point with electric field gradients (11 atoms, 1,377 k-points): 19 s on 16 vCPUs (AMD EPYC).", "Our DFT code, r²SCAN single point with electric field gradients (11 atoms, 637 k-points): 33 s on 4 vCPUs (AMD EPYC).", "Our DFT code, r²SCAN single point (11 atoms, 637 k-points): 46 s on 4 vCPUs (AMD EPYC).", "Together these used 10 vCPU-minutes."]}}